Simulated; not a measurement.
{"fragment": "HfNCl", "formula": "HfNCl", "face": "HfN(100)", "about": "Part of a network of reactions for the thermal atomic layer deposition of HfN on itself. The slab was cut from the crystal at rev-vdW-DF2's lattice (a = 4.529 Å), and is 6.9 Å thick, with its lowest 50% of atoms held and Hf and N outermost. In rev-vdW-DF2 it had the lowest surface energy of 6 endings with the film's own formula, of 6 low-index faces that aren't polar, each in its smallest cell. In rev-vdW-DF2's tests of this slab with Cl, CO and an adatom, a finer k-mesh than the energies' moved an energy of adsorption by up to 0.02 eV (1.1%), a wider cell (where the site was the same) by 0.01 eV (0.6%), and more held layers by 0.07 eV (3.0%), where the percentages are of those energies' mean size. Its low work function can bring the program's warning of density in the vacuum, but 7.5 Å more vacuum moved the energies of NH₃, NH₂ and Br by at most 0.001 eV (0.1% of their binding). Vibrations are taken on a rigid slab, so by the reduced mass the stretch of a bond to one of its N, other than H's, can be a quarter or more too low.", "method": "Plane-wave PAW DFT. rev-vdW-DF2 made the structures and vibrations, from starts that learned potentials proposed, and r²SCAN+rVV10, optB88-vdW and RPBE are single points on those structures. optB88-vdW is close kin to rev-vdW-DF2, so their agreement shows little, and RPBE has no dispersion, so it binds large fragments too weakly. A star marks what is adsorbed. Each fragment is alone in its cell on a clean face, where a film that grows is crowded and rough. Energies are electronic, with no zero-point energy unless they say so. The slab is Hf40N40, with its lowest 40 atoms held, in a cell of 1.03 nm² by 25 Å, with a dipole correction. Its k-mesh is 2×2 shifted for structures and 3×3 for energies, which are extrapolated from a Gaussian smearing of 0.2 eV. Each energy had a search for lower electronic states. rev-vdW-DF2's also tested for a magnet, and the other methods have spin only where it found one. Free molecules and solids were relaxed in rev-vdW-DF2 too, in cells and meshes of their own, and each method has one cutoff for them and the slab. Atoms count as bonded within 1.22 times the sum of their covalent radii plus 0.1 Å, and hollows of different stacking aren't told apart. Wavenumbers are with the slab held still, so by the reduced mass the stretch of a bond to one of its atoms is too low, by up to about half where that atom is much the lighter.", "search": "The learned potential PET-MAD relaxed 112 starts, which were made by docking it at random sites. It then tried 64 changes to the lowest. Another learned potential relaxed 144 more starts. DFT relaxed 2 of the proposed structures.", "known_errors": ["Against 9 binding energies of H, O and small molecules on Ru, Rh and Ir, derived from measurements, the mean absolute error was 0.33 eV (29% of the mean size) in rev-vdW-DF2, 0.49 (43%) in r²SCAN+rVV10, 0.33 (29%) in optB88-vdW and 0.29 (25%) in RPBE. In rev-vdW-DF2, all of them were too strong. RPBE's error is mostly that of NH₃ and two alkanes, which it binds too weakly or not at all. In rev-vdW-DF2, 7 differences between them of over 0.2 eV (0.61 on average) were 25% off, and 100% had the right sign. So rev-vdW-DF2 missed our pass mark (0.2 eV and 25%, with differences under 50% off and 85% right in sign). Trends between faces are barely tested. No measured case had a halogen, a precursor or a large ligand, or was on Mo or a compound.", "In all 26 whole reactions that were checked against tabulated enthalpies (of metal halides, carbonyls and RuO₄), all four methods put the way from the gaseous precursor to the film too far uphill, by a mean 1.6 to 1.9 eV a molecule (47% to 57% of the mean size). Their spread doesn't show this error, and how it's shared among the steps is unknown.", "A random 75 early fragments were searched again, about three times as hard and from another seed. In rev-vdW-DF2 that found a state over 0.1 eV lower (3% of a mean formation energy) in 6 of them, by at most 0.8 eV. The larger ones among them had had about 50 to 65 starts on PET-MAD, where later ones have 112."], "formation_energy_eV": {"reaction": "Hf(solid) + HCl(g) + NH3(g) → HfNCl* + 2 H2(g)", "rev-vdW-DF2": -2.45, "r²SCAN+rVV10": -2.86, "optB88-vdW": -2.83, "RPBE": -1.75, "range": "1.11 eV, 45% of their mean size (0.41 eV without RPBE)", "signs": "agree"}, "in_rev-vdW-DF2": {"bonded": "Hf to 4 Hf and 1 N; Cl to 1 Hf; N to 1 Hf", "bonds_to_the_slab_Å": {"Hf1–N(s)": [2.09], "Hf1–Hf(s)": [2.98, 3.17, 3.17, 3.2], "Cl2–Hf(s)": [2.66], "N3–Hf(s)": [1.96]}, "own_bonds_Å": {"Hf1–Cl2": 2.6, "Hf1–N3": 1.92}, "bader_charge_e": -0.9, "bader_charges_e": {"Hf1": 1.31, "Cl2": -0.76, "N3": -1.45}, "work_function_eV": {"clean": 2.87, "with_it": 3.84}, "d_band_centre_of_the_bonded_atoms_when_clean_eV": 1.44, "largest_move_of_a_slab_atom_Å": 0.38, "wavenumbers_cm-1": "62 72 100 147 165 165 242 636 723", "structure_Å": "Hf1 0.00 0.00 2.08; Cl2 2.27 -1.14 2.61; N3 -1.71 0.86 2.14; Hf(s) 1.07 2.09 -0.05; Hf(s) 2.13 -1.07 -0.05; Hf(s) -2.09 1.05 0.23; Hf(s) -1.03 -2.11 -0.05; N(s) 0.03 -0.01 -0.01"}, "run_times": ["a search for a fragment's poses with the learned potential PET-MAD (83 atoms): 232 s on 16 vCPUs (Intel Xeon).", "relaxations with a learned potential, and not DFT (83 atoms): 24 s on one shared H100.", "rev-vdW-DF2 relaxation of a slab, 3 runs (80 to 83 atoms): 41 to 378 s each on 16 vCPUs (AMD EPYC).", "rev-vdW-DF2 single point on a slab, with a search for lower electronic states, 3 runs (80 to 83 atoms): 50 to 641 s each on 16 vCPUs (AMD EPYC, Intel Xeon).", "r²SCAN+rVV10 single point on a slab, with a search for lower electronic states, 2 runs (80 to 83 atoms): 185 to 632 s each on 16 vCPUs (AMD EPYC, Intel Xeon).", "optB88-vdW single point on a slab, with a search for lower electronic states, 2 runs (80 to 83 atoms): 65 to 68 s each on 16 vCPUs (AMD EPYC).", "RPBE single point on a slab, with a search for lower electronic states, 2 runs (80 to 83 atoms): 60 to 71 s each on 16 vCPUs (AMD EPYC).", "rev-vdW-DF2 force constants of an adsorbate by finite differences in the DFT code (83 atoms): 377 s on 16 vCPUs (AMD EPYC)."]}